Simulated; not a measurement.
{"formula": "FePdPt14", "space_group": "Amm2", "property": "magnetocrystalline anisotropy and orbital moments", "method": {"name": "r²SCAN with spin–orbit coupling, in the projected form, by second variation, summed by tetrahedra", "program": "dft", "known_error": "On 20 ferromagnetic metals in our tests, given their measured structures and orders, it had the measured easy direction for 16 and the anisotropy constant within a factor of two for 10, but another order can reverse its sign. r²SCAN has no unique form for spins that can tilt. On 60 random magnets with small cells, in the DFT code but with smearing, older PAW data and coarser k-meshes, the spin–orbit part in its multicollinear form, which we trust less, differed from the projected form's by a median of 21%, and had the other sign for 6. In the projected form, second variation came within 10% of self-consistent runs for 56 of the 58 of those that had both."}, "notes": ["The anisotropy field is 2K/M, the magnetic hardness is √(K/μ₀M²), and the bound on the energy product is for a coercivity as large as that field.", "With so heavy an element, second variation can be a third off a self-consistent result.", "The anisotropy is for 0 K, and includes the dipolar energy. We haven't tested the orbital moments against measurements.", "An element's sites are numbered as they come in the structure.", "The remaining notes are on the crystal's structure and ground state.", "r²SCAN puts the magnetic metals Cr, Fe and Co too low in energy beside many of their compounds, so one that has been made can seem unstable, most of all where that element is among its competing phases.", "r²SCAN can give a metal moments that are too large, or that the real one lacks, and can choose the wrong order."], "values": {"anisotropy_constant_MJ_per_m3": 1.02, "anisotropy_energy_meV_per_magnetic_atom": 1.5, "easy_axis": "c", "hard_axis": "a", "direction_is_clear_of_the_k_point_error": true, "anisotropy_field_T": 6.8, "magnetic_hardness_parameter": 3.0, "bound_on_the_energy_product_kJ_per_m3": 28, "spin_magnetisation_T": 0.38, "orbital_moments_μB": {"spins along c": {"Fe": 0.07, "Pd": -0.006, "Pt1": 0.072, "Pt2": 0.006, "Pt3": 0.064, "Pt4": 0.072, "Pt5": 0.066, "Pt6": 0.045, "Pt7": 0.076}, "spins along b": {"Fe": 0.069, "Pd": -0.02, "Pt1": 0.057, "Pt2": 0.011, "Pt3": 0.074, "Pt4": 0.072, "Pt5": 0.093, "Pt6": 0.051, "Pt7": 0.071}}}, "structure": {"cell": {"a": 9.194, "b": 5.514, "c": 9.577}, "sites": [["Fe", "2a", 0, 0, 0], ["Pd", "2a", 0, 0, 0.4971], ["Pt", "2b", 0.5, 0, 0.1685], ["Pt", "2b", 0.5, 0, 0.6691], ["Pt", "4c", 0.242, 0, 0.8356], ["Pt", "4c", 0.2495, 0, 0.3339], ["Pt", "4d", 0, 0.2485, 0.2479], ["Pt", "4e", 0.5, 0.2495, 0.9189], ["Pt", "8f", 0.2439, 0.2481, 0.0832]], "relaxed_in": "r²SCAN", "starting_structure": "a calculated one from the Alexandria database"}, "ground_state": {"method": "r²SCAN", "program": "dft", "energy_above_hull_meV_per_atom": 50, "magnetic_order": "ferromagnetic"}, "notes_on_the_results": {"notes": ["Spin–orbit coupling is added to the collinear state by second variation. In r²SCAN the spin moments within atomic spheres are Fe 3.59, Pd 0.36, Pt1 0.29, Pt2 0.14, Pt3 0.32, Pt4 0.28, Pt5 0.38, Pt6 0.25, Pt7 0.31 μB. The magnetic atoms are taken to be those of Fe.", "The easiest direction is c. Spins along b cost 1.54 meV per magnetic atom more, and along a, the hardest, 2.12. The barrier between the first two is K = 1.02 MJ/m³, to within about 0.35 from the k-points and how they are summed.", "In meV per magnetic atom, the energy along b less that along c is made of +1.09 from spin–orbit coupling in second variation with smearing, +0.45 from removing the smearing and +0.00 from the dipolar fields between the atoms (without a sample's shape). Half the change in each element's spin–orbit energy is Fe −0.34, Pd −0.16, Pt +1.10. That splits what two elements cause together equally between them, and would add up to the first part if second order were exact. Here the shares add up to +0.60, which is far from it, so they are at best a rough guide to which element causes the anisotropy.", "Orbital moments are means over a site's atoms, projected on orthogonalised (Löwdin) atomic orbitals, in second variation, and positive where parallel to the atom's spin.", "The dipolar part is summed over the spin density of the run without spin–orbit coupling. It leaves out each atom's field on itself, taking an atom to be all the points that lie nearest to it.", "In its projected form, r²SCAN sees the spin density only along the direction that is being tested, so a tilt of the spins away from that direction has no exchange field.", "By the DFT code's own check, second variation's spin–orbit part may be off even in sign, through terms of higher order in the coupling or too coarse a k-mesh.", "The finest k-mesh has 5,292 points. The directions' energies are summed on it by tetrahedra, which have no smearing but converge more slowly with the k-mesh. The density, the spin and orbital moments and the elements' shares have a Gaussian smearing of 0.1 eV. The PAW data and the cutoff, of 627 eV, are the defaults of the DFT code."]}, "run_times": {"this_property": ["r²SCAN single point (16 atoms, 196 k-points, spin-polarised): 2.5 min on 8 vCPUs (Intel Xeon).", "NumPy and SciPy, dipolar sum over the spin density: 9 s on 8 vCPUs (Intel Xeon).", "r²SCAN single point with force-theorem magnetic anisotropy, continued from the converged state, 2 runs (16 atoms, 196 k-points, spin-polarised): 16 min (1,568-point k-mesh for the non-self-consistent bands) and 29 min (5,292-point k-mesh for the non-self-consistent bands) on 8 vCPUs (Intel Xeon).", "Together these used 6.4 vCPU-hours."]}}